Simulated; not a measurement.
{"formula": "C10H4Br2O3", "space_group": "P2_1/c", "property": "electric field gradients and quadrupole couplings", "method": {"name": "r²SCAN+rVV10", "program": "dft", "known_error": "In our tests on 74 crystals, 83 quadrupole couplings of various elements lay typically 10% from the measured ones, and within 25% four times in five, though small ones can be far off."}, "notes": ["The gradients are for atoms at rest. Vzz is the tensor's principal value of largest size. A coupling is the size of eQVzz/h, for the isotope's tabulated quadrupole moment Q (Stone, IAEA, INDC(NDS)-0833, 2021). A site's number counts its element's sites in the structure's order.", "Our tests had no ²H. Where water or a CH₃, NH₃ or NH₄ group turns, a measured coupling is an average, and can be far smaller.", "The remaining notes are on the crystal's structure and ground state.", "In a crystal of molecules, the gap in r²SCAN+rVV10 was typically 35 to 45% narrower than by G₀W₀ in our tests."], "caution": "Some of these results are doubtful; see the notes after them.", "values": {"sites": {"C1": {"Vzz_1e21_V_per_m2": 3.12, "asymmetry": 0.4}, "C2": {"Vzz_1e21_V_per_m2": -3.16, "asymmetry": 0.43}, "C3": {"Vzz_1e21_V_per_m2": 4.01, "asymmetry": 0.12}, "C4": {"Vzz_1e21_V_per_m2": 1.99, "asymmetry": 0.37}, "C5": {"Vzz_1e21_V_per_m2": 5.26, "asymmetry": 0.34}, "C6": {"Vzz_1e21_V_per_m2": 1.59, "asymmetry": 0.1}, "C7": {"Vzz_1e21_V_per_m2": 2.8, "asymmetry": 0.38}, "C8": {"Vzz_1e21_V_per_m2": -3.23, "asymmetry": 0.88}, "C9": {"Vzz_1e21_V_per_m2": -2.68, "asymmetry": 0.75}, "C10": {"Vzz_1e21_V_per_m2": -4.63, "asymmetry": 0.16}, "H1": {"Vzz_1e21_V_per_m2": 2.75, "asymmetry": 0.05, "isotope": "2H", "quadrupole_coupling_size_MHz": 0.19, "highest_NQR_line_MHz": 0.145}, "H2": {"Vzz_1e21_V_per_m2": 2.49, "asymmetry": 0.03, "isotope": "2H", "quadrupole_coupling_size_MHz": 0.172, "highest_NQR_line_MHz": 0.13}, "H3": {"Vzz_1e21_V_per_m2": 2.76, "asymmetry": 0.08, "isotope": "2H", "quadrupole_coupling_size_MHz": 0.191, "highest_NQR_line_MHz": 0.147}, "H4": {"Vzz_1e21_V_per_m2": 2.69, "asymmetry": 0.08, "isotope": "2H", "quadrupole_coupling_size_MHz": 0.186, "highest_NQR_line_MHz": 0.143}, "O1": {"Vzz_1e21_V_per_m2": -16.8, "asymmetry": 0.08, "isotope": "17O", "quadrupole_coupling_size_MHz": 10.4, "highest_NQR_line_MHz": 3.12}, "O2": {"Vzz_1e21_V_per_m2": -18.3, "asymmetry": 0.32, "isotope": "17O", "quadrupole_coupling_size_MHz": 11.3, "highest_NQR_line_MHz": 3.33}, "O3": {"Vzz_1e21_V_per_m2": 14.8, "asymmetry": 0.12, "isotope": "17O", "quadrupole_coupling_size_MHz": 9.19, "highest_NQR_line_MHz": 2.75}, "Br1": {"Vzz_1e21_V_per_m2": 77.0, "asymmetry": 0.13, "Vzz_axis": "towards a neighbouring C", "isotope": "79Br", "quadrupole_coupling_size_MHz": 575, "highest_NQR_line_MHz": 288}, "Br2": {"Vzz_1e21_V_per_m2": 80.0, "asymmetry": 0.09, "Vzz_axis": "towards a neighbouring C", "isotope": "79Br", "quadrupole_coupling_size_MHz": 597, "highest_NQR_line_MHz": 299}}}, "structure": {"cell": {"a": 11.768, "b": 3.795, "c": 20.672, "beta": 95.65}, "sites": [["C", "4e", 0.1379, 0.2512, 0.0768], ["C", "4e", 0.1721, 0.2585, 0.1425], ["C", "4e", 0.1745, 0.0693, 0.9648], ["C", "4e", 0.21, 0.0958, 0.0351], ["C", "4e", 0.2241, 0.708, 0.3595], ["C", "4e", 0.2534, 0.6299, 0.4288], ["C", "4e", 0.2767, 0.1213, 0.1686], ["C", "4e", 0.3152, 0.5417, 0.5606], ["C", "4e", 0.349, 0.526, 0.6271], ["C", "4e", 0.3542, 0.746, 0.4588], ["H", "4e", 0.0568, 0.1407, 0.5568], ["H", "4e", 0.1483, 0.5681, 0.337], ["H", "4e", 0.3, 0.1241, 0.2206], ["H", "4e", 0.4169, 0.6132, 0.9336], ["O", "4e", 0.0861, 0.2029, 0.9395], ["O", "4e", 0.2775, 0.587, 0.8287], ["O", "4e", 0.3884, 0.6998, 0.5217], ["Br", "4e", 0.0744, 0.0431, 0.6999], ["Br", "4e", 0.4916, 0.7104, 0.66]], "relaxed_in": "r²SCAN+rVV10", "starting_structure": "a measured one from the Crystallography Open Database"}, "ground_state": {"method": "r²SCAN+rVV10", "program": "dft", "energy_above_hull_meV_per_atom": 310, "magnetic_order": "none"}, "notes_on_the_results": {"notes": ["By Löwdin's projections, Br1's p orbital along the axis of Vzz holds 1.18 electrons, and the two across it 1.93 each on average; Br2's p orbital along the axis of Vzz holds 1.15 electrons, and the two across it 1.93 each on average. These counts move charge from anions to cations, so they compare only between sites with like neighbours, and to about 0.03 electron. In our tests such counts followed large changes of a gradient, but not always those of about 10%.", "Where the asymmetry is near 1, Vzz's sign and axis say little."]}, "run_times": {"this_property": ["r²SCAN+rVV10 single point with electric field gradients (76 atoms, 48 k-points): 39 s on 16 vCPUs (Intel Xeon).", "r²SCAN+rVV10 single point (76 atoms, 48 k-points): 70 s on 16 vCPUs (Intel Xeon).", "Together these used 29 vCPU-minutes."]}}